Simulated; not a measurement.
{"formula": "La7AsN5", "space_group": "Cmcm", "property": "electric field gradients and quadrupole couplings", "method": {"name": "r²SCAN", "program": "dft", "known_error": "In our tests on 74 crystals, 83 quadrupole couplings of various elements lay typically 10% from the measured ones, and within 25% four times in five, though small ones can be far off."}, "notes": ["The gradients are for atoms at rest. Vzz is the tensor's principal value of largest size. A coupling is the size of eQVzz/h, for the isotope's tabulated quadrupole moment Q (Stone, IAEA, INDC(NDS)-0833, 2021). A site's number counts its element's sites in the structure's order."], "structure": {"cell": {"a": 3.86, "b": 12.508, "c": 22.567}, "sites": [["La", "4c", 0, 0.4889, 0.25], ["La", "8f", 0, 0.0835, 0.6023], ["La", "8f", 0, 0.1813, 0.1636], ["La", "8f", 0, 0.3629, 0.5316], ["As", "4c", 0, 0.8036, 0.25], ["N", "4a", 0, 0, 0], ["N", "8f", 0, 0.2772, 0.0725], ["N", "8f", 0, 0.4466, 0.6419]], "relaxed_in": "r²SCAN", "starting_structure": "a guess, made by putting other elements into another crystal's structure, and relaxing or resizing it with learned potentials"}, "values": {"sites": {"La1": {"Vzz_1e21_V_per_m2": -23.1, "asymmetry": 0.56, "isotope": "139La", "quadrupole_coupling_size_MHz": 115, "highest_NQR_line_MHz": 23.8}, "La2": {"Vzz_1e21_V_per_m2": 10.8, "asymmetry": 0.24, "isotope": "139La", "quadrupole_coupling_size_MHz": 53.8, "highest_NQR_line_MHz": 11.5}, "La3": {"Vzz_1e21_V_per_m2": 12.0, "asymmetry": 0.37, "isotope": "139La", "quadrupole_coupling_size_MHz": 59.8, "highest_NQR_line_MHz": 12.6}, "La4": {"Vzz_1e21_V_per_m2": -4.3, "asymmetry": 0.33, "isotope": "139La", "quadrupole_coupling_size_MHz": 21.4, "highest_NQR_line_MHz": 4.54}, "As": {"Vzz_1e21_V_per_m2": -5.91, "asymmetry": 0.25, "Vzz_axis": "along a", "isotope": "75As", "quadrupole_coupling_size_MHz": 44.4, "highest_NQR_line_MHz": 22.5}, "N1": {"Vzz_1e21_V_per_m2": -0.98, "asymmetry": 0.54, "isotope": "14N", "quadrupole_coupling_size_MHz": 0.483, "highest_NQR_line_MHz": 0.427}, "N2": {"Vzz_1e21_V_per_m2": -1.68, "asymmetry": 0.09, "isotope": "14N", "quadrupole_coupling_size_MHz": 0.833, "highest_NQR_line_MHz": 0.643}, "N3": {"Vzz_1e21_V_per_m2": -0.5, "asymmetry": 0.46, "isotope": "14N", "quadrupole_coupling_size_MHz": 0.248, "highest_NQR_line_MHz": 0.215}}}, "ground_state": {"method": "r²SCAN", "program": "dft", "energy_above_hull_meV_per_atom": 9, "magnetic_order": "none"}, "notes_on_the_results": {"notes": ["By Löwdin's projections, As's p orbital along the axis of Vzz holds 1.32 electrons, and the two across it 1.31 each on average. These counts move charge from anions to cations, so they compare only between sites with like neighbours, and to about 0.03 electron. In our tests an imbalance of under 0.2 electron followed the gradient poorly.", "At La1, La2, La3, La4, N1, N2 and N3, a coarser mesh of k-points may change the gradient by up to a quarter, or by 0.04 × 10²¹ V/m² where it is small."]}, "run_times": {"this_property": ["r²SCAN single point with electric field gradients, 2 runs (26 atoms): 17 s (216 k-points) and 22 s (96 k-points) on 16 vCPUs (AMD EPYC).", "r²SCAN single point (26 atoms, 216 k-points): 29 s on 16 vCPUs (AMD EPYC).", "Together these used 18 vCPU-minutes."]}}